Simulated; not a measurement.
{"material": "monolayer HfSe₂ on Ni(111)", "family": "contacts to monolayer semiconductors", "design": {"channel": "HfSe2", "contact": "Ni", "face": null}, "method": "r²SCAN+rVV10 with PAW at 420 eV and 0.1 eV of Gaussian smearing relaxes one sheet on a slab at least 6.5 Å thick, from a structure that the learned potential PET-MAD has chosen and relaxed. A metal's values are the mean of two thicknesses. The free sheet's band edges are HSE06's, with spin–orbit shifts from r²SCAN in VASP.", "check_against_measurements": {"summary": "Against published spectra of 18 monolayers on clean conductors (such as those of Bruix et al.), hole barriers were 0.20 eV off (root mean square, and 0.64 at worst), and the change from one channel to another 0.13 eV off, while three monolayer transistors' electron barriers (Xing et al. and Liu et al.) were 0.16 to 0.63 eV under the calculated ones. The change from one contact to another is much less sure: in those spectra it was 0.23 eV off, no better than predicting no change (0.20), and in devices, mostly of thicker flakes that were calculated as one sheet, it was 0.34 eV off against 0.42, a gain that rests on one laboratory's series, with only 5 of 14 large calculated changes measured at half their size or more. One more measured contact gave no result, as its relaxation didn't settle. A later comparison, with one spectrum each of MoSSe, WSSe, PtTe₂, phosphorene, arsenene and PbI₂ (such as that of Sakano et al.), was worse: their hole barriers were 0.38 eV off (0.73 for phosphorene), and a change of channel 0.41 eV, against 0.73 for predicting none. Beyond those, only the dichalcogenides of Mo and W, PtSe₂, InSe and GaSe were compared. The other properties, the metallic compounds and most of the other contacts weren't.", "properties": {"electron barrier": {"bar": "missed, with an error of 0.23 eV in a change of contact in spectra, against 0.20 for predicting no change, though it met the bar in devices and, over all the spectra, for a change of channel", "least_change_taken_as_resolved": "0.45 eV"}, "hole barrier": {"bar": "missed, with an error of 0.23 eV in a change of contact in spectra, against 0.20 for predicting no change, though it met the bar in devices and, over all the spectra, for a change of channel", "least_change_taken_as_resolved": "0.45 eV"}}, "failed": {"a barrier's change between two contacts, against spectra": "an error in a change of 0.23 eV, against a bar of 0.40 and 0.20 for predicting no change, though it beat that against devices"}}, "no_result": "The electrons did not reach self-consistency.", "run_times": ["starting structure from the learned potential PET-MAD, 2 runs (44 to 51 atoms): 36 s each on 16 vCPUs (AMD EPYC).", "a step, with no result: 4,667 s on 16 vCPUs (Intel Xeon).", "r²SCAN+rVV10 relaxation in our DFT code (51 atoms): 2,802 s on 60 vCPUs (Intel Xeon).", "r²SCAN+rVV10 single points on the whole and its two parts in our DFT code (51 atoms): 1,789 s on 60 vCPUs (AMD EPYC).", "r²SCAN+rVV10 single point in our DFT code (51 atoms): 7,464 s on 60 vCPUs (AMD EPYC)."]}